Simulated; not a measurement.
{"property": "core-level binding energies and their shifts (XPS)", "surface": "bare Mo(110)", "species": "SO2 (sulfur dioxide), after a reaction on the surface. It is split into 2 × O (bonded to the surface's Mo) and S (bonded to the surface's Mo). Within the adsorbate 2 S–O bonds opened.", "structure_from": "r²SCAN+rVV10 in our DFT code relaxed it, after a search with a learned potential. That search was for the whole adsorbate and met this product on the way, so other products may lie lower, and the barrier to it wasn't calculated. In that functional it lies at -9.20 eV from the clean slab and the free adsorbate.", "series": ["Core levels of the products of the adsorption of SO2 on the close-packed faces of bare metals, changing the metal", "Core levels of the products of the adsorption of SO2 on the metals, nitrides and oxides that meet in selective deposition, changing the surface"], "slab": "The slab was cut from the bulk crystal, with 4 atomic layers. The lowest 2 are held at the bulk's places. Here its cell has 64 Mo, 2 O and S in all, on 1.12 nm², which makes 0.89 of the added species per nm².", "definition": "A binding energy is the energy that takes one electron out of that atom's core shell, with the other electrons relaxed and the nuclei held, as in the main line of an X-ray photoelectron spectrum (XPS). It counts from the Fermi level. For a shift from a gas, the clean face's work function is added. A shift is this line less the other, so that a positive one is a higher binding energy. Its initial-state part is the change in the depth of the shell's Kohn–Sham level without a hole, and its final-state part is the rest, which is negative where the hole is better screened. Satellites, multiplets and vibrations are left out.", "method": "Plane-wave PAW DFT in VASP 6.6.1, in r²SCAN, RPBE and PBEsol, all on that one structure, with a cutoff of 450 eV, real-space projectors, Gaussian smearing of 0.15 eV, a Γ-centred 3×3 mesh, and the Coulomb kernel cut off across the vacuum. The PAW files are Mo_sv, O and S_GW. Each energy is the difference of two self-consistent total energies, with and without the hole (ΔSCF). The hole is spherical and has no spin, and the rest of the core is frozen. The runs have no spin. The electron goes to the Fermi level. Our own classical correction, for a charge and its mirror image with the calculated dipole, takes out the repulsion of the hole's periodic images. Charges are Bader's, from critic2, and count the hole's own. They're only a rough guide to a shift, since a hole makes its atom's basin swell, and the border between two atoms of one element moves easily. So a species' gain of Bader electrons overstates what the hole draws from the slab, most of all where its atom is bonded to the surface. A bond here is a distance within about 0.4 Å of the sum of two covalent radii.", "scale": "The calculation gives only differences, so each functional is made to match one measured line of each element, which no shift depends on: S 2p3/2 at 170.2 eV in H2S gas (as given by Jolly, 1980); O 1s at 539.9 eV in H2O gas (as given by Ozaki et al., 2016); Mo 3d5/2 at 227.9 eV from the Fermi level in molybdenum (as given by the X-Ray Data Booklet).", "known_errors": "Our lab check was on faces of metals, clean and with atoms or small molecules. r²SCAN missed 19 measured shifts of the substrate's own top atoms by 0.07 eV on average, or 20% of their mean size (RPBE by 0.06 eV and PBEsol by 0.06 eV), and by 0.1 at most, and had the right sign in 15 of the 15 of 0.2 eV or more. It missed 34 binding energies by 0.20 eV on average, or 0.05% (RPBE by 0.26 eV and PBEsol by 0.27 eV), and by 0.7 at most. In a change of those from one species or surface to another it missed by 0.29 eV, or 23% of the changes' mean size. That met our own marks. On the molecules by which we chose the PAW files, r²SCAN's shifts differed on average from those of all-electron PySCF, whose whole core relaxes, by 0.29 eV for S (6%; 6 molecules; 0.05 eV in the final-state part alone), 0.03 eV for O (2%; 8 molecules; 0.05 eV in the final-state part alone) and 0.17 eV for Mo (3%; 4 molecules; 0.04 eV in the final-state part alone). In tests on Al, Cu or Ru, a line moved by 0.02 eV on average and 0.07 at most with the holes twice as far apart, at the same coverage (6 holes, in PBEsol); by 0.01 eV on average and 0.02 at most with a finer k-mesh (6 holes, in PBEsol); by 0.04 eV on average and 0.14 at most with a cutoff of 600 eV and exact projectors (6 holes, in r²SCAN). At the top of a tall species the holes' distance moved one by 0.11 eV. No thicker slab of a metal was tested. No shift of a surface species from a free molecule was checked against measurements, and such a one also has the error of the face's vacuum level. The lines are for this coverage, and include the field of the species in the other cells. In three PBEsol tests outside metals, a quarter of the coverage moved a line by 0.14 to 0.37 eV, or 14 to 27% of the species' change to the vacuum level. A line also depends on its structure: bonds 0.02 Å shorter moved one molecule's Hf 4f by 0.22 eV.", "substrate": {"about": "Its own lines are of a hole in a supercell of 64 atoms of the bulk crystal, at the slab's calculated lattice. The scales' crystals have lattices of their own, so even a pure metal's line can differ a little from the one that sets its scale.", "binding_energy_eV": {"Mo 3d5/2": {"r²SCAN": 227.9, "RPBE": 227.9, "PBEsol": 227.9}}, "clean_face's_work_function_eV": {"r²SCAN": 4.63, "RPBE": 4.45, "PBEsol": 4.74}, "work_function_with_the_species_in_r²SCAN_eV": 4.8}, "lines": [{"line": "S 2p3/2", "atom": "S1", "which_is": "S, bonded to 4 Mo of the surface", "atoms_like_it_with_itself": 1, "bond_lengths_ang": {"surface Mo": [2.38, 2.42, 2.63, 2.82]}, "height_over_the_clean_face's_outermost_heavy_atom_ang": 1.7, "binding_energy_eV": {"r²SCAN": 161.51, "RPBE": 161.62, "PBEsol": 161.72}, "shifts": [{"from": "free SO2's S bonded to 2 O", "eV": {"r²SCAN": -8.61, "RPBE": -8.38, "PBEsol": -8.07}, "initial-state_part_in_r²SCAN_eV": -3.82, "final-state_part_in_r²SCAN_eV": -4.79}], "in_r²SCAN": {"bader_charge_without_and_with_the_hole_e": [-0.85, -0.64], "species'_gain_of_bader_electrons_with_the_hole": 0.82, "correction_for_the_hole's_images_already_included_eV": 0.0}}, {"line": "O 1s", "atom": "O2", "which_is": "O, bonded to 3 Mo of the surface", "atoms_like_it_with_itself": 2, "bond_lengths_ang": {"surface Mo": [1.99, 2.04, 2.06]}, "height_over_the_clean_face's_outermost_heavy_atom_ang": 1.2, "binding_energy_eV": {"r²SCAN": 530.18, "RPBE": 530.26, "PBEsol": 530.47}, "shifts": [{"from": "free SO2's O bonded to S", "eV": {"r²SCAN": -5.06, "RPBE": -5.03, "PBEsol": -4.73}, "initial-state_part_in_r²SCAN_eV": -0.61, "final-state_part_in_r²SCAN_eV": -4.45}], "in_r²SCAN": {"bader_charge_without_and_with_the_hole_e": [-1.08, -0.75], "species'_gain_of_bader_electrons_with_the_hole": 0.7, "correction_for_the_hole's_images_already_included_eV": 0.0}}, {"line": "Mo 3d5/2", "atom": "Mo3", "which_is": "surface Mo bonded to 10 Mo, and to O and S of the species", "atoms_like_it_with_itself": 2, "bond_lengths_ang": {"Mo": "2.65 to 3.34", "species O": [2.06], "species S": [2.42]}, "height_over_the_clean_face's_outermost_heavy_atom_ang": 0.1, "binding_energy_eV": {"r²SCAN": 228.02, "RPBE": 227.99, "PBEsol": 227.98}, "shifts": [{"from": "the substrate's own line", "eV": {"r²SCAN": 0.13, "RPBE": 0.09, "PBEsol": 0.09}, "initial-state_part_in_r²SCAN_eV": 0.28, "final-state_part_in_r²SCAN_eV": -0.15}], "in_r²SCAN": {"bader_charge_without_and_with_the_hole_e": [0.55, 0.09], "range_of_the_like_atoms'_initial-state_shifts_from_this_one_eV": [0.0, 0.14], "correction_for_the_hole's_images_already_included_eV": 0.0}}, {"line": "Mo 3d5/2", "atom": "Mo4", "which_is": "surface Mo bonded to 10 Mo, and to 2 O of the species", "atoms_like_it_with_itself": 1, "bond_lengths_ang": {"Mo": "2.69 to 3.20", "species O": [2.04, 2.06]}, "height_over_the_clean_face's_outermost_heavy_atom_ang": 0.1, "binding_energy_eV": {"r²SCAN": 228.16, "RPBE": 228.12, "PBEsol": 228.12}, "shifts": [{"from": "the substrate's own line", "eV": {"r²SCAN": 0.27, "RPBE": 0.22, "PBEsol": 0.22}, "initial-state_part_in_r²SCAN_eV": 0.4, "final-state_part_in_r²SCAN_eV": -0.13}], "in_r²SCAN": {"bader_charge_without_and_with_the_hole_e": [0.63, 0.19], "correction_for_the_hole's_images_already_included_eV": 0.0}}, {"line": "Mo 3d5/2", "atom": "Mo5", "which_is": "surface Mo bonded to 10 Mo, and to O of the species", "atoms_like_it_with_itself": 2, "bond_lengths_ang": {"Mo": "2.65 to 3.15", "species O": [1.99]}, "height_over_the_clean_face's_outermost_heavy_atom_ang": 0.0, "binding_energy_eV": {"r²SCAN": 227.87, "RPBE": 227.85, "PBEsol": 227.84}, "shifts": [{"from": "the substrate's own line", "eV": {"r²SCAN": -0.02, "RPBE": -0.05, "PBEsol": -0.05}, "initial-state_part_in_r²SCAN_eV": 0.06, "final-state_part_in_r²SCAN_eV": -0.08}], "in_r²SCAN": {"bader_charge_without_and_with_the_hole_e": [0.33, -0.11], "range_of_the_like_atoms'_initial-state_shifts_from_this_one_eV": [0.0, 0.2], "correction_for_the_hole's_images_already_included_eV": 0.0}}, {"line": "Mo 3d5/2", "atom": "Mo6", "which_is": "surface Mo bonded to 10 Mo, and to S of the species", "atoms_like_it_with_itself": 2, "bond_lengths_ang": {"Mo": "2.65 to 3.34", "species S": [2.38]}, "height_over_the_clean_face's_outermost_heavy_atom_ang": 0.0, "binding_energy_eV": {"r²SCAN": 227.83, "RPBE": 227.8, "PBEsol": 227.79}, "shifts": [{"from": "the substrate's own line", "eV": {"r²SCAN": -0.07, "RPBE": -0.1, "PBEsol": -0.11}, "initial-state_part_in_r²SCAN_eV": 0.02, "final-state_part_in_r²SCAN_eV": -0.09}], "in_r²SCAN": {"bader_charge_without_and_with_the_hole_e": [0.15, -0.3], "correction_for_the_hole's_images_already_included_eV": 0.0}}], "agreement_of_the_functionals": {"shifts_whose_sign_they_agree_on": 3, "shifts_whose_sign_they_disagree_on": 0, "other_shifts_within_0.1_eV_of_zero_in_one_or_more": 3, "their_mean_span": "0.17 eV, or 7% of the shifts' mean size"}, "clean_face's_top_atoms'_binding_energies_in_r²SCAN_eV": ["Mo bonded to 10 Mo, 0.0 Å deep: 227.71", "Mo bonded to 14 Mo, 2.1 Å deep: 228.03"], "structure": {"about": "In Å, with z along the outward normal. The atoms with lines are numbered, and the rest of the species and the slab's nearest atoms follow.", "cell_ang": [[10.891, 0.0, 0.0], [-3.63, 10.268, 0.0], [0.0, 0.0, 19.0]], "atoms": ["S1 0.00 0.00 0.00", "O2 -1.59 3.06 -0.51", "Mo3 0.99 1.41 -1.70", "Mo4 -0.15 3.99 -1.64", "Mo5 -2.87 3.99 -1.72", "Mo6 -1.06 -1.23 -1.73", "O 1.25 3.06 -0.49", "Mo 2.60 3.94 -1.68", "Mo -1.87 1.37 -1.60", "Mo 1.70 -1.16 -1.65", "Mo -3.70 2.66 -3.86", "Mo -3.71 -1.19 -1.75", "Mo 3.64 1.32 -1.75", "Mo 1.73 2.71 -3.89", "Mo -3.74 6.50 -1.76", "Mo -1.94 -2.49 -3.92", "Mo -1.92 5.24 -3.88", "Mo -0.99 2.66 -3.83", "Mo -1.02 6.53 -1.77", "Mo -0.09 0.10 -3.87", "Mo -5.57 3.93 -1.76", "Mo 0.82 5.24 -3.89", "Mo 2.63 0.10 -3.87", "Mo -4.64 5.24 -3.90", "Mo -2.81 0.08 -3.88", "Mo 0.79 -2.46 -3.87", "Mo -2.83 -3.78 -1.77", "Mo 1.70 6.52 -1.77", "Mo -4.59 1.36 -1.76"]}, "run_times": ["the ground state of a slab in VASP, in PBEsol and then RPBE and then r²SCAN (67 atoms): 2,447 s on 16 vCPUs (Intel Xeon).", "a core hole of a slab in VASP, in PBEsol and then RPBE and then r²SCAN, 6 runs (67 atoms): 1,790 to 3,519 s each on 16 vCPUs (AMD EPYC, Intel Xeon)."]}